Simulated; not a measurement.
{"formula": "Ba2MgAu4Si3", "space_group": "P-4m2", "property": "plasma frequency and Fermi velocity", "method": {"name": "r²SCAN", "program": "The DFT code and BoltzTraP2 26.3.1", "known_error": "In our tests on 28 metals, its plasma frequencies missed the measured ones by 13% in the median and were mostly too high, most of all in the magnets Fe and FeSn, at 1.7 and 2.6 times the measured."}, "notes": ["BoltzTraP2 interpolated the bands from 234 irreducible k-points. The sums over the Fermi surface are at 300 K, without spin–orbit coupling. The plasma frequency is Drude's, unscreened. All electrons are taken to have one mean free path λ, which isn't calculated. Correlations that make electrons heavier are left out."], "values": {"plasma_frequency_eV": 4.38, "rms_fermi_velocity_1e5_m_per_s": 6.77, "resistivity_times_mean_free_path_1e-16_ohm_m2": 18.4, "lowest_plasma_frequency_eV": 3.88, "highest_plasma_frequency_eV": 4.61, "resistivity_times_mean_free_path_along_best_axis_1e-16_ohm_m2": 16.4, "resistivity_times_mean_free_path_along_worst_axis_1e-16_ohm_m2": 24.5}, "structure": {"cell": {"a": 4.555, "c": 10.559}, "sites": [["Ba", "2g", 0, 0.5, 0.2561], ["Mg", "1a", 0, 0, 0], ["Au", "1c", 0.5, 0.5, 0.5], ["Au", "1d", 0, 0, 0.5], ["Au", "2g", 0, 0.5, 0.8681], ["Si", "1b", 0.5, 0.5, 0], ["Si", "2g", 0, 0.5, 0.6232]], "relaxed_in": "r²SCAN", "starting_structure": "a calculated one from the Alexandria database"}, "ground_state": {"method": "r²SCAN", "program": "dft", "energy_above_hull_meV_per_atom": 67, "magnetic_order": "none"}, "notes_on_the_results": {"notes": ["The plasma frequency is 4.61 eV in the ab plane and 3.88 along c, with a root mean square of 4.38. On their own k-mesh, these sums have 0.35 states per eV and atom at the Fermi level.", "The resistivity times λ is 16.4 × 10⁻¹⁶ Ω m² in the ab plane and 24.5 along c, with a harmonic mean of 18.4."]}, "run_times": {"this_property": ["r²SCAN single point with band energies (10 atoms, 196 k-points, bands at 42 k-points): 30 s on 4 vCPUs (AMD EPYC).", "r²SCAN single point with band energies, 4 runs (10 atoms, 196 k-points): from 12 s (bands at 105 k-points) to 33 s (bands at 320 k-points) on 16 vCPUs (AMD EPYC), summing to 90 s.", "BoltzTraP2, band interpolation and Boltzmann transport, 3 runs (10 atoms, 6 bands): from 5 s (42 irreducible k-points) to 9 s (234 irreducible k-points) on 4 vCPUs (AMD EPYC), summing to 20 s.", "Together these used 27 vCPU-minutes."]}}